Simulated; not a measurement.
{"formula": "CaAuBi", "space_group": "F-43m", "property": "dilute substitutional solute", "of": {"solute": "S"}, "method": {"name": "r²SCAN+rVV10 supercell, relaxed in a fixed cell and corrected for its strain", "program": "dft", "known_error": "In pure non-magnetic metals, plain r²SCAN missed 22 measured heats of solution by 0.13 eV on average and up to 0.5, 32 changes of volume by 0.6 Å³ and up to 3.8, with transition metals' the worst, and 18 bindings with a vacancy by 0.07 eV and up to 0.2, and all three heats at saturation were 0.3 to 0.7 eV too high; no compound was checked."}, "notes": ["One atom of S took the place of one of Au or Bi or Ca in a supercell of 48 atoms that repeats every 11.9 Å, and the atoms were relaxed in the fixed cell. Each of three unlike sites was calculated.", "The values leave out spin–orbit coupling."], "caution": "The crystal's structure or ground state is in some doubt; see the notes after the results.", "structure": {"cell": {"a": 6.866}, "sites": [["Ca", "4a", 0, 0, 0], ["Au", "4c", 0.25, 0.25, 0.25], ["Bi", "4b", 0.5, 0.5, 0.5]], "relaxed_in": "r²SCAN+rVV10", "starting_structure": "a measured one from the Crystallography Open Database"}, "values": {"replaces": "Au", "heat_of_solution_from_its_element_eV": -0.77, "chemical_potential_of_the_replaced_atom_for_that_heat_from_its_element_eV": -0.51, "heat_of_solution_at_saturation_eV": 2.32, "change_of_volume_Å3_per_solute_atom": 10.5}, "ground_state": {"method": "r²SCAN+rVV10", "program": "dft", "energy_above_hull_meV_per_atom": 0, "magnetic_order": "none"}, "notes_on_the_results": {"notes": ["Its heat of solution on Au is −0.77 eV, counted from orthorhombic S₈ (space group Fddd), so dissolving it gives off heat. That is for the growth of the host that favours the solute most, with a chemical potential, counted from the element at 0 K, of −0.51 eV for Au, in equilibrium with solid CaBi₂ from the Materials Project and solid Ca₁₁Bi₁₀ from the Materials Project. The heat would be −0.68 eV on Bi and 1.23 eV on Ca, in the growth that favours each. So those differences needn't be site preferences. The S prefers the site of Au to that of Bi by 0.61 eV where the host is grown poorest in Au, the site of Bi to that of Au by 0.06 eV where it is poorest in Bi, and the site of Au to that of Bi by 0.19 eV where it is poorest in Ca. At saturation the heat on Au is 2.32 eV, with chemical potentials, counted from the elements at 0 K, of −2.63 eV for S and −0.04 eV for Au, in equilibrium with elemental Bi and solid CaS from the Materials Project. The higher the heat at saturation, the less dissolves.", "With the S on Au, relaxing moves the nearest atoms: 4 Ca by 0.15 to 0.29 Å inwards; 4 Bi by 0.11 to 0.67 Å outwards. The S ends 1.11 Å off the site, and as nearest neighbours has 1 Bi at 2.53 Å and 3 Ca at 2.67 Å. By the cell's stress and the host's bulk modulus, each atom of S would swell the crystal by 10.5 Å³, or 39% of a mean atom's volume. For the fixed cell's strain, 0.01 eV has been taken off its energy there. This state has no moments, and no run started with one on the solute.", "On Bi the S would change the volume by +0.6 Å³, and has 6 Ca at 3.09 Å and 4 Au at 3.39 Å. On Ca it would change the volume by −1.7 Å³, ends 2.09 Å off the site, and has 3 Bi at 2.93 Å, 3 Au at 3.02 Å and 3 Ca at 3.13 Å.", "No site between the atoms was calculated. Each cell was relaxed again after the S had been pushed 0.3 Å off its place, so that no symmetry could hold it. That lowered the cell's energy by 0.70 eV for the lone S on Au and 0.63 eV for the lone S on Ca, and the results above are for those forms. A lower form may still have been missed. Zero-point motion and the entropy of vibrations are left out.", "The remaining notes are on the crystal's structure and ground state.", "Learned potentials relaxed some other structures of this formula and put them higher, and DFT didn't calculate them, so one may still be lower."]}, "run_times": {"this_property": ["Choice of a supercell: 4 s on 16 vCPUs (AMD EPYC).", "r²SCAN+rVV10 single point, 3 runs (3 atoms, 2,000 k-points): 8 to 9 s each on 4 vCPUs (AMD EPYC), summing to 25 s.", "r²SCAN+rVV10 single point, 5 runs (48 atoms, 5×5×5 k-mesh): 69 s to 5.0 min each on 16 vCPUs (AMD EPYC), summing to 13 min.", "r²SCAN+rVV10 relaxation in a fixed cell, 11 runs (48 atoms, 3×3×3 k-mesh): from 25 s (4 steps) to 5.0 min (11 steps) on 16 vCPUs (AMD EPYC), summing to 14 min.", "Together these used 7.4 vCPU-hours.", "Its runs, timed or not, include those on the perfect crystal, but not any shared ones behind its elements' energies and its competing phases."]}}